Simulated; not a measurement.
{"formula": "NiHfF6", "space_group": "R-3", "property": "phonon spectrum", "method": {"name": "harmonic phonons by finite displacements in r²SCAN+U", "program": "The DFT code for the forces and phonopy 4.13 for the interpolation, with our own scripts for the force constants and sums", "known_error": "In our tests of r²SCAN on magnetic insulators, mostly with a U, the highest optical frequency at Γ, without any longitudinal shift, was typically 1% from the measured one and at worst 35% (17 crystals), and the entropy, which lacks the spins' part, up to 22% too low (4)."}, "notes": ["The force constants are from frozen waves at 8 distinct wavevectors, on a superlattice that is at least 10 Å across.", "Its magnetic state has less symmetry than its space group, as has any distortion that comes with it, which can split modes, and where it makes two kinds of one named point, the softer is listed.", "The LO–TO splitting is from Born charges and ε∞ found by perturbation theory with PBEsol+U, on the crystal as relaxed in PBEsol+U, with a U of 6.2 eV on Ni, so the longitudinal modes and the highest frequency are less sure than the rest.", "The sums over the modes are given whether or not the crystal survives to each temperature, and leave out anharmonicity, thermal expansion and the spins' part.", "An instability between the calculated wavevectors could be missed, as could a weak one to a uniform strain.", "The Debye temperature is that of a Debye spectrum with the same mean frequency, and can lie far from the usual one, which rests on the sound waves.", "The dispersion's lines are in the reciprocal axes of the conventional cell, and run from Γ up to the wave that doubles the primitive cell. A point with * is interpolated, which is least sure for the lowest branches, and can make a real mode imaginary. At ζ = 0 the longitudinal modes have their shift for that direction. The moments make some equivalent directions unlike. Each line is only one of those, and its indices don't say which.", "Wavevectors q are in the reciprocal axes of the conventional cell.", "The values leave out spin–orbit coupling.", "The remaining notes are on the crystal's structure and ground state.", "In our tests on five chlorides and bromides, the gap in r²SCAN with a U was up to 1.5 eV too narrow. We have tested no fluoride, whose gap may be several eV too narrow.", "r²SCAN+U can choose the wrong magnetic order, or give one to a crystal that really has none."], "values": {"has_imaginary_modes": false, "highest_frequency_cm-1": 655, "optical_frequencies_at_gamma_cm-1": [100, 100, 152, 152, 165, 178, 178, 182, 195, 256, 274, 274, 297, 297, 297, 496, 499, 499, 509, 509, 655], "frequencies_at_zone_boundary_cm-1": {"q = (0, 1/2, 1)": [52, 54, 85, 113, 136, 138, 151, 160, 175, 175, 206, 212, 213, 238, 279, 308, 316, 345, 497, 499, 503, 510, 601, 634], "q = (1/2, 0, 1/2)": [69, 83, 95, 114, 118, 125, 144, 169, 180, 202, 218, 219, 238, 242, 271, 280, 296, 327, 475, 477, 529, 531, 620, 646], "q = (0, 0, 3/2)": [82, 82, 100, 114, 114, 143, 151, 151, 194, 205, 205, 221, 237, 237, 257, 299, 299, 313, 476, 476, 530, 530, 629, 647]}, "dispersion_cm-1": {"(ζ, 0, 0)": {"ζ = 0": [0, 0, 0, 100, 100, 152, 155, 165, 178, 182, 195, 201, 256, 274, 274, 297, 297, 322, 496, 499, 509, 509, 629, 655], "ζ = 3/8*": [59, 65, 80, 108, 125, 136, 143, 158, 180, 196, 205, 227, 235, 243, 269, 296, 300, 328, 479, 485, 522, 524, 620, 648], "ζ = 3/4*": [62, 78, 94, 111, 121, 134, 154, 165, 184, 190, 202, 215, 239, 244, 264, 293, 311, 322, 476, 499, 504, 532, 623, 642], "ζ = 9/8*": [64, 71, 87, 109, 119, 142, 155, 163, 182, 186, 199, 225, 242, 248, 260, 301, 305, 314, 481, 484, 523, 525, 627, 647], "ζ = 3/2": [52, 54, 85, 113, 136, 138, 151, 160, 175, 175, 206, 212, 213, 238, 279, 308, 316, 345, 497, 499, 503, 510, 601, 634]}, "(ζ, ζ, 0)": {"ζ = 0": [0, 0, 0, 100, 100, 152, 155, 165, 178, 182, 195, 201, 256, 274, 274, 297, 297, 322, 496, 499, 509, 509, 629, 655], "ζ = 1/6*": [39, 59, 64, 105, 114, 142, 149, 166, 175, 186, 204, 221, 248, 251, 266, 291, 305, 326, 478, 498, 508, 526, 623, 651], "ζ = 1/4*": [58, 76, 91, 110, 121, 131, 148, 157, 177, 190, 219, 228, 236, 242, 253, 291, 314, 329, 474, 497, 506, 529, 619, 644], "ζ = 1/3*": [72, 79, 90, 111, 129, 135, 144, 153, 174, 195, 208, 220, 238, 240, 253, 295, 321, 333, 478, 497, 505, 526, 615, 636], "ζ = 1/2": [52, 54, 85, 113, 136, 138, 151, 160, 175, 175, 206, 212, 213, 238, 279, 308, 316, 345, 497, 499, 503, 510, 601, 634]}, "(0, 0, ζ)": {"ζ = 0": [0, 0, 0, 100, 100, 152, 152, 168, 178, 178, 182, 232, 256, 274, 274, 297, 297, 304, 499, 499, 509, 509, 632, 655], "ζ = 3/8*": [28, 28, 36, 103, 103, 153, 153, 165, 180, 180, 182, 236, 252, 270, 270, 298, 298, 306, 492, 492, 516, 516, 631, 654], "ζ = 3/4*": [53, 53, 68, 109, 109, 153, 153, 158, 183, 187, 187, 241, 245, 259, 259, 299, 299, 309, 483, 483, 524, 524, 630, 651], "ζ = 9/8*": [73, 73, 91, 114, 114, 149, 152, 152, 189, 198, 198, 229, 245, 245, 254, 299, 299, 312, 478, 478, 529, 529, 629, 649], "ζ = 3/2": [82, 82, 100, 114, 114, 143, 151, 151, 194, 205, 205, 221, 237, 237, 257, 299, 299, 313, 476, 476, 530, 530, 629, 647]}}, "density_of_states": {"bin_width_cm-1": 40, "percent_of_modes": [1, 8, 10, 12, 13, 11, 8, 8, 4, 0, 0, 2, 11, 4, 0, 6, 2]}, "mean_frequency_cm-1": 276, "mean_frequency_by_element_cm-1": {"Ni": 239, "Hf": 165, "F": 301}, "debye_temperature_of_the_mean_frequency_K": 530, "widest_gap_cm-1": 129, "branch_groups": [{"branches": 18, "range_cm-1": [0, 345], "kinetic_energy_percent": {"F": 69, "Ni": 16, "Hf": 15}}, {"branches": 4, "range_cm-1": [474, 532], "kinetic_energy_percent": {"F": 93}}, {"branches": 2, "range_cm-1": [601, 655], "kinetic_energy_percent": {"F": 95}}], "zero_point_energy_meV_per_atom": 51.4, "vibrational_free_energy_meV_per_atom": {"50 K": 51, "100 K": 49, "200 K": 35, "298 K": 14, "600 K": -93, "1000 K": -291}, "vibrational_entropy_J_per_K_mol_atoms": {"50 K": 2.2, "100 K": 7.5, "200 K": 17.5, "298 K": 25.3, "600 K": 41.1, "1000 K": 53.4}, "isochoric_heat_capacity_J_per_K_mol_atoms": {"50 K": 4.6, "100 K": 11.0, "200 K": 17.9, "298 K": 20.9, "600 K": 23.8, "1000 K": 24.5}, "isochoric_specific_heat_at_298_K_J_per_g_K": 0.477, "mean_on_site_force_constant_N_per_m": {"Ni": 235, "Hf": 495, "F": 137}, "rms_displacement_along_one_axis_at_298_K_Å": {"Ni": 0.083, "Hf": 0.08, "F": 0.122}, "rms_displacement_along_one_axis_at_0_K_Å": {"Ni": 0.04, "Hf": 0.031, "F": 0.066}, "rms_displacement_by_axis_at_298_K_Å": {"Ni": {"c": 0.08, "perpendicular to c": 0.085}, "Hf": {"c": 0.076, "perpendicular to c": 0.082}, "F": {"c": 0.124, "perpendicular to c": 0.121}}}, "structure": {"cell": {"a": 5.307, "c": 13.925}, "sites": [["Ni", "3a", 0, 0, 0], ["Hf", "3b", 0, 0, 0.5], ["F", "18f", -0.0011, 0.3951, 0.2498]], "relaxed_in": "r²SCAN+U (U = 2.4 eV on Ni)", "starting_structure": "a calculated one, made by putting other elements into a structure from the Materials Project or the Crystallography Open Database and relaxing it with the learned potential PET-OMat"}, "ground_state": {"method": "r²SCAN+U", "program": "dft", "energy_above_hull_meV_per_atom": 13, "magnetic_order": "antiferromagnetic"}, "notes_on_the_results": {"notes": ["The optical frequencies at Γ are without the shift of the longitudinal modes, which takes none above the highest.", "The zone's boundary is listed only where a wave doubles the cell. The softest mode there has 55% of its kinetic energy on Hf, 26% on F and 19% on Ni.", "The forces are those of its calculated antiferromagnetic order at 0 K."]}, "run_times": {"this_property": ["r²SCAN+U single point, 124 runs (spin-polarised): from 11 s (16 atoms, 48 k-points) to 44 s (32 atoms, 24 k-points) on 16 vCPUs, summing to 57 min.", "PBEsol+U single point (16 atoms, 48 k-points, spin-polarised): 17 s on 4 vCPUs (AMD EPYC).", "PBEsol+U single point (16 atoms, 168 k-points, spin-polarised): 13 s on 16 vCPUs (AMD EPYC).", "PBEsol+U relaxation (16 atoms, 48 k-points, spin-polarised, 8 steps): 22 s on 16 vCPUs (Intel Xeon).", "PBEsol+U single point with band energies, 2 runs (16 atoms, 168 k-points, spin-polarised): 21 s (bands at 74 k-points) and 32 s (bands at 156 k-points) on 16 vCPUs (AMD EPYC).", "PBEsol+U DFPT permittivity and Born charges with their ground state (16 atoms, 32 k-points, further k-points of its own for the field's response, spin-polarised): 44 s on 16 vCPUs (AMD EPYC).", "phonopy, phonon spectrum and thermal properties from given force constants (8 atoms): 5 s on 4 vCPUs (AMD EPYC).", "phonopy, phonon density of states from given force constants (8 atoms): 3 s on 4 vCPUs (AMD EPYC).", "phonopy, phonon dispersion from given force constants (8 atoms): 2 s on 4 vCPUs (AMD EPYC).", "Together these used 16 vCPU-hours."]}}